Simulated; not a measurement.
{"material": "amorphous SiO₂/largely crystalline HfO₂ with an oxide layer of 75% U and 25% Te", "family": "dipole layers between amorphous silica and largely crystalline hafnia", "design": {"dopant": "Te", "codopant": "U", "share": 75}, "added_cations_1e14_per_cm2": {"Te": 1.81, "U": 5.44}, "method": "Learned potentials made this structure. NEP89 quenched the two films, and PET-MAD relaxed them, and then, with every mass set to 25 u, melted the middle of the stack at 5000 K, held it at 3200 K for 4.5 ps, cooled it to 1400 K in 9 ps and then to 100 K, and relaxed it. r²SCAN at 500 eV (PAW, Γ point, dipole correction) then relaxed it for up to 12 steps, towards 0.12 eV/Å. Atoms tagged 0 stayed where the potentials put them, and those tagged 2 moved as one body. The undoped stacks' and crystalline oxides' values were calculated beforehand in the DFT code, with the same PAW files. A threshold shift is the vacuum step of a blank, which is the same stack with a layer of HfO₂, less this stack's.", "check_against_measurements": "This method missed its check: for six elements, differences between mean shifts were 0.32 V off, where 0.25 was allowed and predicting no change gives 0.44. That supports a large change's direction, and not its size. The other quantities are unchecked. No measured shift was compared for Te. No measured shift was compared for U.", "limits": "There is no silicon channel, gate metal or fixed charge, and the layer was put at the interface by hand. The potentials have no explicit long-range electrostatics. PET-MAD's energies favour large dipoles more than r²SCAN's do, so it probably exaggerates differences between layers. The slab's free faces can set its gap. The melt's height is fixed by an assumed volume for each oxide, which the added thickness mostly repeats.", "note": "This is one small glass. Its step scatters from glass to glass by 0.6 to 1.2 V, depending on the layer, so only the mean of many is a prediction. A state's shares are as the DFT code divides it among the atoms, and another division would give other shares.", "zero_of_the_shifts": "The blank only adds HfO₂ to HfO₂, which should shift nothing, yet its vacuum step lies 0.26 ± 0.05 V from that of the stack with no layer, for an unknown cause. So the zero of these shifts is unsure by about that much, and those from the blank were mostly more negative than the measured ones.", "threshold_shift_of_all_cells_V": {"mean": -0.305, "standard_error": 0.071, "cells": 121, "mean_from_the_stack_with_no_layer": -0.029}, "r2SCAN": {"vacuum_step_hafnia_less_silica_eV": -0.862, "slab_gap_eV": 1.527, "highest_filled_state_shares": {"O": 0.95, "Si": 0.0, "Hf": 0.05, "U": 0.0, "Te": 0.0}, "lowest_empty_state_shares": {"O": 0.13, "Si": 0.0, "Hf": 0.01, "U": 0.86, "Te": 0.0}, "threshold_shift_V": -0.663, "largest_force_left_eV_per_angstrom": 0.284, "dopants": {"Te": {"effective_coordination_number": 2.98, "oxygen_bond_angstrom": 1.909, "share_of_its_oxygens_on_Si": 0.0, "share_of_its_oxygens_on_Hf": 1.0}, "U": {"effective_coordination_number": 4.17, "oxygen_bond_angstrom": 1.986, "share_of_its_oxygens_on_Si": 0.14, "share_of_its_oxygens_on_Hf": 0.69}}, "Si_O_Si_bridges": 44, "oxygens_on_one_Si": 8, "O_O_bonds": 0}, "structure_from_the_learned_potentials": {"cell_angstrom": [10.5, 10.5, 30.0], "elements": "O Si Si O O O Si O O O O Si O Si Si O Si Si O O O Si Si O O O O O O O O O Si O O O Si Si O O O Si O O O O Si O Si O Si O O O O Si O O Si Si O O Si Si O O Si O Si O O O Hf O O Hf O O Hf O O O Hf Hf Hf O O Hf O O Hf O O Hf O O O Hf O O O O O O Hf Hf O O O O O O O O O O O Hf Hf O O O O O O Hf Hf O O Hf O O Hf Hf Hf O O O O Hf O Hf Hf Hf O O O O O O U O O O Te U O O U O O O Te O O U U O O U O O O O", "tags": "110111100111101011111011101101111001010000000011000001100111110010010000122122112221122122111222111111122111211212221221112122122211222221111221111111111111111111111111111111", "positions_angstrom": [[1.652, 2.709, 9.404], [2.111, 8.424, 9.144], [0.545, 3.571, 8.611], [3.393, 0.825, 13.751], [10.292, 4.431, 9.719], [7.63, 5.204, 14.874], [5.802, 8.84, 11.299], [4.433, 6.752, 5.024], [5.133, 9.379, 5.52], [8.583, 10.083, 10.637], [4.842, 5.468, 9.237], [9.757, 5.731, 10.47], [9.374, 0.626, 12.801], [8.955, 9.348, 6.66], [6.536, 1.199, 14.401], [5.259, 4.156, 5.08], [1.14, 7.703, 11.862], [8.065, 10.378, 12.149], [0.194, 8.46, 12.936], [6.207, 9.41, 9.822], [8.585, 5.307, 11.48], [8.358, 6.497, 7.914], [3.678, 0.074, 10.576], [8.28, 2.817, 11.743], [0.487, 2.492, 11.908], [4.256, 7.725, 7.461], [9.049, 6.686, 9.362], [0.395, 6.341, 11.384], [6.817, 6.023, 7.838], [5.793, 2.607, 14.409], [8.2, 7.951, 14.929], [6.267, 4.731, 12.304], [6.027, 0.396, 9.154], [9.848, 2.943, 7.636], [9.446, 10.3, 7.874], [5.697, 10.451, 15.04], [4.066, 5.213, 5.458], [1.095, 1.756, 10.603], [5.896, 3.523, 7.49], [5.955, 1.586, 5.565], [10.474, 4.151, 5.347], [6.244, 3.152, 5.944], [1.408, 8.662, 7.697], [2.59, 8.597, 5.457], [10.284, 9.016, 5.735], [8.441, 7.936, 7.234], [7.438, 4.163, 11.342], [10.285, 1.188, 9.821], [6.064, 0.06, 6.178], [7.864, 3.404, 5.758], [1.165, 8.214, 6.164], [2.559, 4.74, 5.01], [1.379, 4.453, 7.513], [7.488, 1.135, 9.042], [2.325, 0.815, 11.056], [1.242, 4.994, 5.962], [0.971, 6.608, 5.993], [2.635, 6.856, 9.154], [9.556, 2.272, 12.65], [8.966, 0.432, 9.304], [4.824, 1.106, 9.997], [6.99, 4.097, 9.775], [9.262, 3.897, 6.422], [3.867, 6.323, 8.251], [3.255, 9.552, 9.372], [5.434, 0.229, 7.678], [4.122, 8.143, 5.863], [1.17, 8.57, 10.455], [6.134, 4.733, 8.551], [9.126, 5.378, 7.064], [7.634, 10.082, 6.021], [3.843, 5.244, 7.057], [1.925, 5.436, 20.677], [5.444, 7.645, 23.173], [5.443, 10.368, 22.98], [10.118, 8.76, 19.165], [8.944, 7.645, 23.172], [7.196, 5.159, 24.934], [0.575, 6.141, 17.273], [3.593, 4.275, 20.01], [8.946, 10.368, 22.98], [0.193, 2.718, 24.984], [8.944, 3.866, 24.561], [1.926, 0.365, 20.793], [8.705, 3.366, 15.785], [3.693, 5.159, 24.935], [8.942, 2.394, 23.172], [7.645, 5.697, 17.437], [3.693, 7.967, 24.986], [7.194, 2.717, 24.99], [8.852, 5.5, 20.599], [4.935, 6.95, 19.193], [0.25, 1.319, 21.273], [8.945, 9.115, 24.563], [0.194, 7.967, 24.986], [0.195, 10.41, 24.937], [9.994, 10.341, 15.613], [6.268, 8.586, 15.785], [2.714, 0.262, 17.16], [3.719, 6.327, 21.375], [8.992, 3.604, 20.32], [8.391, 8.683, 20.16], [0.152, 6.268, 21.27], [0.193, 5.16, 24.935], [1.945, 3.865, 24.561], [8.24, 0.615, 17.399], [0.312, 6.751, 15.205], [3.758, 1.085, 21.225], [7.194, 10.408, 24.937], [9.677, 0.184, 18.798], [9.461, 5.015, 16.726], [8.946, 5.119, 22.977], [7.25, 0.829, 21.305], [1.945, 10.368, 22.98], [5.445, 5.119, 22.978], [5.445, 2.394, 23.174], [5.679, 9.734, 20.019], [5.445, 3.866, 24.561], [7.194, 6.53, 23.461], [1.949, 6.415, 18.886], [7.096, 5.22, 19.224], [1.038, 3.899, 19.75], [1.945, 2.394, 23.172], [4.25, 4.747, 17.461], [3.694, 2.718, 24.987], [3.694, 1.279, 23.463], [10.22, 2.301, 19.497], [7.195, 7.967, 24.988], [1.943, 5.119, 22.978], [1.944, 9.115, 24.562], [2.009, 9.246, 14.975], [6.935, 0.841, 12.869], [0.193, 6.529, 23.46], [5.445, 9.116, 24.563], [0.193, 1.279, 23.462], [1.944, 7.646, 23.17], [3.694, 10.409, 24.938], [9.444, 2.4, 17.445], [6.868, 1.312, 18.533], [5.09, 3.928, 15.697], [6.125, 6.774, 16.772], [7.193, 1.28, 23.463], [3.694, 6.53, 23.46], [5.617, 1.323, 20.077], [9.597, 3.031, 14.06], [3.367, 4.664, 11.679], [2.542, 6.706, 16.394], [1.662, 1.539, 19.12], [1.526, 4.168, 17.171], [9.438, 6.492, 18.789], [3.239, 0.351, 15.45], [5.404, 7.291, 11.27], [4.481, 9.72, 11.727], [5.849, 7.254, 14.013], [7.635, 6.604, 13.624], [5.373, 5.155, 20.634], [7.111, 6.283, 21.387], [7.775, 1.444, 15.488], [2.824, 3.13, 18.104], [5.955, 3.316, 20.723], [4.209, 5.144, 14.441], [6.932, 3.909, 16.776], [7.026, 9.364, 21.282], [4.285, 2.086, 18.681], [4.42, 8.733, 16.595], [3.892, 6.956, 17.636], [4.32, 5.941, 12.531], [1.265, 9.131, 20.136], [0.236, 8.195, 17.331], [0.02, 8.643, 15.105], [7.551, 9.289, 17.081], [2.611, 7.302, 12.432], [3.658, 2.568, 16.106], [7.144, 8.991, 12.284]]}, "structure_after_r2SCAN": {"cell_angstrom": [10.5, 10.5, 30.0], "elements": "O Si Si O O O Si O O O O Si O Si Si O Si Si O O O Si Si O O O O O O O O O Si O O O Si Si O O O Si O O O O Si O Si O Si O O O O Si O O Si Si O O Si Si O O Si O Si O O O Hf O O Hf O O Hf O O O Hf Hf Hf O O Hf O O Hf O O Hf O O O Hf O O O O O O Hf Hf O O O O O O O O O O O Hf Hf O O O O O O Hf Hf O O Hf O O Hf Hf Hf O O O O Hf O Hf Hf Hf O O O O O O U O O O Te U O O U O O O Te O O U U O O U O O O O", "tags": "110111100111101011111011101101111001010000000011000001100111110010010000122122112221122122111222111111122111211212221221112122122211222221111221111111111111111111111111111111", "positions_angstrom": [[1.578, 2.66, 9.438], [2.079, 8.411, 9.154], [0.545, 3.571, 8.611], [2.8, 0.2, 13.972], [10.342, 4.47, 9.723], [7.631, 4.937, 14.438], [5.651, 8.796, 11.282], [4.433, 6.752, 5.024], [5.133, 9.379, 5.52], [8.477, 10.008, 10.629], [4.84, 5.459, 9.242], [9.71, 5.708, 10.492], [9.129, 0.499, 12.862], [8.955, 9.348, 6.66], [6.062, 1.016, 14.205], [5.259, 4.156, 5.08], [1.076, 7.716, 11.907], [7.85, 10.337, 12.097], [0.255, 8.516, 13.045], [6.1, 9.388, 9.83], [8.56, 5.144, 11.466], [8.358, 6.497, 7.914], [3.607, 0.079, 10.573], [8.186, 2.686, 11.76], [0.365, 2.362, 11.969], [4.256, 7.725, 7.461], [8.99, 6.664, 9.394], [0.223, 6.397, 11.491], [6.817, 6.023, 7.838], [4.971, 2.18, 14.301], [7.826, 7.744, 14.811], [6.164, 4.63, 12.168], [5.969, 0.382, 9.168], [9.848, 2.943, 7.636], [9.446, 10.3, 7.874], [5.457, 10.138, 14.853], [4.066, 5.213, 5.458], [1.009, 1.709, 10.635], [5.896, 3.523, 7.49], [5.955, 1.586, 5.565], [10.474, 4.151, 5.347], [6.244, 3.152, 5.944], [1.408, 8.662, 7.697], [2.59, 8.597, 5.457], [10.284, 9.016, 5.735], [8.441, 7.936, 7.234], [7.393, 4.029, 11.29], [10.215, 1.116, 9.862], [6.064, 0.06, 6.178], [7.864, 3.404, 5.758], [1.165, 8.214, 6.164], [2.559, 4.74, 5.01], [1.379, 4.453, 7.513], [7.442, 1.101, 9.066], [2.266, 0.806, 11.082], [1.242, 4.994, 5.962], [0.971, 6.608, 5.993], [2.632, 6.852, 9.154], [9.434, 2.124, 12.704], [8.908, 0.377, 9.312], [4.767, 1.104, 10.003], [7.007, 4.024, 9.718], [9.262, 3.897, 6.422], [3.867, 6.323, 8.251], [3.199, 9.563, 9.365], [5.434, 0.229, 7.678], [4.122, 8.143, 5.863], [1.137, 8.534, 10.471], [6.134, 4.733, 8.551], [9.126, 5.378, 7.064], [7.634, 10.082, 6.021], [3.843, 5.244, 7.057], [1.179, 5.325, 20.566], [4.661, 7.477, 23.06], [4.66, 10.2, 22.866], [9.246, 8.634, 19.051], [8.161, 7.476, 23.058], [6.413, 4.99, 24.821], [-0.062, 6.001, 17.149], [2.844, 4.143, 19.952], [8.163, 10.2, 22.867], [-0.59, 2.55, 24.871], [8.161, 3.697, 24.448], [1.165, 0.164, 20.645], [8.25, 3.276, 15.614], [2.91, 4.991, 24.822], [8.159, 2.226, 23.058], [7.022, 5.444, 17.514], [2.91, 7.799, 24.873], [6.41, 2.549, 24.877], [8.103, 5.297, 20.582], [4.27, 6.766, 19.043], [-0.463, 1.168, 21.142], [8.162, 8.946, 24.45], [-0.588, 7.799, 24.873], [-0.588, 10.241, 24.824], [9.179, 10.196, 15.68], [5.947, 8.28, 15.627], [3.207, -0.184, 17.498], [2.967, 6.2, 21.25], [8.326, 3.428, 20.241], [7.581, 8.526, 20.108], [-0.595, 6.088, 21.173], [-0.59, 4.991, 24.822], [1.162, 3.696, 24.448], [7.546, 0.501, 17.214], [-0.206, 6.677, 15.156], [2.992, 0.87, 21.075], [6.411, 10.239, 24.824], [8.863, 0.084, 18.726], [8.83, 4.89, 16.726], [8.163, 4.95, 22.864], [6.433, 0.664, 21.164], [1.162, 10.199, 22.867], [4.662, 4.951, 22.865], [4.662, 2.226, 23.061], [4.91, 9.496, 19.912], [4.662, 3.697, 24.448], [6.41, 6.362, 23.348], [1.33, 6.245, 18.734], [6.34, 4.858, 19.205], [0.364, 3.758, 19.554], [1.162, 2.225, 23.059], [3.606, 4.608, 17.283], [2.911, 2.55, 24.874], [2.911, 1.11, 23.35], [9.512, 2.124, 19.368], [6.412, 7.798, 24.875], [1.16, 4.95, 22.865], [1.161, 8.946, 24.449], [1.284, 9.364, 15.723], [6.638, 0.808, 12.695], [-0.59, 6.361, 23.347], [4.662, 8.947, 24.45], [-0.59, 1.111, 23.348], [1.161, 7.477, 23.057], [2.911, 10.24, 24.825], [8.738, 2.282, 17.374], [6.029, 1.11, 18.264], [4.426, 3.604, 15.597], [5.652, 6.601, 16.751], [6.41, 1.111, 23.35], [2.91, 6.362, 23.347], [4.832, 1.051, 19.862], [9.474, 2.805, 14.144], [3.174, 4.593, 11.54], [1.975, 6.488, 16.243], [0.944, 1.328, 18.906], [0.832, 4.027, 16.951], [8.617, 6.322, 18.786], [3.087, -0.025, 15.7], [5.249, 7.252, 11.244], [4.364, 9.7, 11.728], [5.618, 6.894, 13.867], [7.448, 6.424, 13.389], [4.614, 4.941, 20.576], [6.314, 6.107, 21.27], [7.224, 1.458, 15.291], [2.07, 3.053, 18.014], [5.12, 3.093, 20.644], [3.846, 4.911, 14.29], [6.324, 3.846, 16.418], [6.233, 9.205, 21.219], [3.542, 2.132, 18.668], [3.929, 8.29, 16.029], [3.306, 6.79, 17.455], [4.164, 5.799, 12.423], [0.4, 8.952, 20.02], [-0.557, 7.987, 17.281], [-0.502, 8.609, 15.115], [7.017, 9.082, 17.052], [2.553, 7.217, 12.394], [2.933, 2.306, 16.13], [6.982, 8.929, 12.285]]}, "run_times": ["melt and quench of 2 cells with the learned potential PET-MAD, 64 runs (174 atoms): 2,227 to 6,177 s each on 4 vCPUs (AMD EPYC, Intel Xeon).", "r²SCAN relaxation, 127 runs (174 atoms): 573 to 6,241 s each on 16 vCPUs (AMD EPYC, Intel Xeon).", "HSE06 single point, 4 runs (174 atoms): 844 to 1,177 s each on 16 vCPUs (AMD EPYC)."]}